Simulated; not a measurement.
{"formula": "KBaYSi2O7", "space_group": "P2_1/c", "property": "point defect", "of": {"defect": "Si vacancy", "site": ["Si", "4e", 0.3265, 0.7287, 0.3786]}, "method": {"name": "r²SCAN supercell at one k-point, searched from several starting structures in PBEsol, corrected for its size, and set against HSE06's band edges", "program": "VASP 6.6.1, with our DFT code for the band edges and the permittivity, and pydefect 0.10.1 for the correction"}, "notes": ["Only the nearest neighbours are listed, so longer bonds may be left out.", "The remaining notes are on the crystal's structure and ground state.", "The gap in r²SCAN is typically 20 to 30% too narrow, by our tests."], "caution": "Some of these results are doubtful; see the notes after them.", "values": {"stable_charges": null, "transition_levels": null, "formation_energy_with_fermi_level_at_valence_band_top_eV": null, "formation_energy_with_fermi_level_in_mid_gap_eV": null}, "structure": {"cell": {"a": 9.78, "b": 5.729, "c": 14.237, "beta": 117.01}, "sites": [["K", "4e", 0.0041, 0.2347, 0.1351], ["Ba", "4e", 0.4648, 0.2309, 0.328], ["Y", "4e", 0.2612, 0.2406, 0.5218], ["Si", "4e", 0.171, 0.7447, 0.1464], ["Si", "4e", 0.3265, 0.7287, 0.3786], ["O", "4e", 0.0088, 0.2404, 0.4361], ["O", "4e", 0.1777, 0.7029, 0.7638], ["O", "4e", 0.2577, 0.0013, 0.6513], ["O", "4e", 0.2639, 0.5395, 0.6271], ["O", "4e", 0.2998, 0.0347, 0.9083], ["O", "4e", 0.3239, 0.5807, 0.9612], ["O", "4e", 0.4798, 0.7431, 0.3613]], "relaxed_in": "r²SCAN", "starting_structure": "a measured one from the Crystallography Open Database"}, "ground_state": {"method": "r²SCAN", "program": "our DFT code", "energy_above_hull_meV_per_atom": 0, "magnetic_order": "none"}, "notes_on_the_results": {"notes": ["Charges from +4 to −4 were calculated, in a supercell of 96 atoms whose images lie 11.3 Å apart. There, at one mean-value k-point, away from Γ, VASP relaxed 72 defect structures with PBEsol, and then, with r²SCAN, the best at each charge that the defect held. A relaxation stops, often at its first step in the second functional, once it is predicted to gain under 4 meV more in the first or 8 meV in the second, and that gain is counted. One that runs out of steps may have up to 50 meV left. The size correction (after Kumagai and Oba) uses a static permittivity of 9.0 to 11.9 by axis. Of two sites it is on the one that is lowest at a charge of −4, by 1.17 eV in PBEsol. Its other charges were started only there, and on another site its levels may differ.", "The band edges are HSE06's, by our DFT code, 6.5 eV apart. Aligned by the mean electrostatic potential, HSE06's valence-band top lies 0.79 eV below r²SCAN's, and its conduction-band bottom 0.22 eV above r²SCAN's, whose gap is 5.47 eV with the supercell's settings. Unless it is said below, a deep level stays put while those edges move, so its depth changes by that edge's shift.", "The defect's levels aren't settled, since at a charge of +2, +1, 0 and −2 a run didn't finish or didn't settle.", "The study goes on without counting those runs of the defect, so none of the numbers below is settled. As the Fermi level rises through the gap, the defect's charge goes from +3 to +2, then +1, then 0, then −2, then −4. (+3/+2) lies 0.37 eV above the valence-band top and 6.12 eV below the conduction-band bottom. (+2/+1) lies 1.51 eV above the valence-band top and 4.98 eV below the conduction-band bottom. (+1/0) lies 1.95 eV above the valence-band top and 4.54 eV below the conduction-band bottom. (0/−2) lies 2.81 eV above the valence-band top and 3.68 eV below the conduction-band bottom. It takes more than one electron at once, but there the charge −1 lies 0.08 eV higher, so near that a negative U isn't shown. (−2/−4) lies 3.66 eV above the valence-band top and 2.83 eV below the conduction-band bottom. It takes more than one electron at once (negative U), and there the charge −3 lies 0.27 eV higher.", "At a charge of −4, its 4 nearest O (at first 1.61 to 1.67 Å away) move by 0.3 to 0.6 Å outwards. At a charge of −2, one O atom nearby moves 1.2 Å, and then has 1 O at 1.47 Å. At a charge of 0, one O atom nearby moves 1.5 Å, into the empty site, and then has 2 O at 1.44 to 1.47 Å. At a charge of +1, with one unpaired electron and 91% of the atoms' spin on two O, one O atom nearby moves 1.3 Å, and then has 1 O at 1.33 Å, while 2 other O atoms move 0.7 to 0.9 Å, and 4 atoms have between them formed 2 O–O bonds of 1.33 to 1.50 Å. At a charge of +2, one O atom nearby moves 1.7 Å, into the empty site, and then has 1 O at 1.36 Å, while one other O atom moves 1.4 Å, and 4 atoms have between them formed 2 O–O bonds of 1.36 to 1.39 Å.", "Formation energy, not settled: 4.12 eV with the Fermi level in mid-gap (1.17 eV at the valence-band top and −8.03 eV at the conduction-band bottom), under the conditions of growth that favour the defect most, with a chemical potential, counted from the element at 0 K, of −7.86 eV for Si, in equilibrium with O₂ gas at 1000 K and 1 bar, solid Ba₂SiO₄ from the Materials Project, solid K₃YSi₂O₇ (structure by analogy) and solid Y₂O₃ from the Materials Project. Under the conditions that favour it least, it costs 7.86 eV more. Where the energy is below zero, the defect would form until it had moved the Fermi level.", "At a charge of −4 the defect can capture a hole from the valence-band top, which frees 3.38 eV. Its luminescence isn't settled, since its levels aren't, so these numbers are only for information. The atoms then move, by 3.9 amu^½ Å in mass-weighted distance, and give 0.96 eV to phonons, so the emission peaks at 2.42 eV. Of that relaxation, 0.41 eV is the correction for the cell's size, mostly for the ions' polarisation beyond it. The motion and its forces are only those within the cell. By the forces that set off that motion, the phonons' mean energy is 44 meV, and so the Huang–Rhys factor is 22. That makes the band 0.48 eV wide at half its height in the cold, and 0.58 eV at 300 K. The two states' parabolas cross 1.5 eV up, which is the classical barrier to capture without light. Any error in HSE06's gap passes into these energies. This capture is at the level (−3/−4), 3.38 eV above the valence-band top and 3.11 eV below the conduction-band bottom. That isn't among the levels above, since the state at a charge of −3 misses being stable by 0.27 eV where it comes nearest. In that state, with one unpaired electron and 83% of the atoms' spin on one O, one Ba atom nearby moves 1.0 Å towards the site, and then has 6 O at 2.53 to 3.00 Å.", "At a charge of +4, +2, +1, 0 and −2 at least one starting structure didn't settle, or rearranged the whole cell, and is left out. At a charge of −2 or above, the vacancy's holes can bond the anions around it in many ways. So further starting structures brought those anions together, or moved one towards the empty site. The most promising new structures, if any, were also relaxed in r²SCAN, and count where it finds them clearly lower. A still lower one isn't ruled out."], "on_the_method": {"known_error": "This sort of defect wasn't checked systematically, but donors' levels deeper than 0.1 eV were 0.4 eV from measured ones on average, and anion vacancies' 0.6 eV; formation energies were 0.5 eV off for Schottky and Frenkel pairs, nearly all in halides, and a like calculation of neutral oxygen vacancies was 0.8 eV off."}}, "run_times": {"this_property": ["Our DFT code, r²SCAN single point (48 atoms, 18 k-points): 10 s on 16 vCPUs (AMD EPYC).", "Our DFT code, HSE06 single point (48 atoms, 8 k-points): 2.5 min on 32 vCPUs (AMD EPYC).", "Our DFT code, r²SCAN single point with band energies (48 atoms, 30 k-points, bands at 4 k-points): 16 s on 16 vCPUs (AMD EPYC).", "Our DFT code, r²SCAN DFPT Γ-point phonons, permittivity and Born charges with their ground state (48 atoms, 18 k-points, further k-points of its own for the field's response): 2.6 min on 16 vCPUs (AMD EPYC).", "pydefect, finite-size charge corrections, 59 runs: 2 to 3 s each on 4 vCPUs (AMD EPYC), summing to 2.3 min.", "Its runs, timed or not, include those on the perfect crystal, and any on an element, but not those behind its hull of competing phases."]}}